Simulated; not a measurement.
{"material": "amorphous Ta₆₇Nb₂₄La₉ oxide", "family": "optical oxide films and glasses", "design": {"base": "Ta", "second": "Nb", "second_percent": 24, "third": "La", "third_percent": 9, "fourth": null, "fourth_percent": 0}, "nominal_atomic_percent": {"La": 2.64, "Nb": 7.04, "O": 70.67, "Ta": 19.65}, "method": "The learned potential PET-MAD-S 1.6 cooled 6 melts of about 100 atoms (starting temperature 3900 to 4500 K) at 85 to 98 K/ps, with its pressure corrected to DFT's, to 45% of their starting temperature, and then to 300 K in a few ps. r²SCAN+rVV10 then relaxed each glass's atoms and volume at 0 K. Springs kept the hot anions from pairing. So fast a quench leaves more disorder than a real glass has, and the composition may really crystallise or unmix. VASP then calculated the cells in r²SCAN+rVV10 at one k-point, without spin. A cell counts as relaxed if no force is over 0.15 eV/Å. A learned potential proposes how the ions follow a strain or a field, and directions in which it slides are pinned. That can leave one cell's modulus a fifth too high. The moduli are Voigt's averages, an upper bound. Neighbours are counted within 1.32 times the cation's usual distance to its three nearest anions, and their means are over the cations. The mean bond length averages each kind of bond's median. The formation energy is from the elements' crystals and molecules, whose runs had their own cutoff and k-meshes, with no correction. The electrons' responses are plain r²SCAN's. The spectrum is of independent electrons on a finer mesh, with the empty bands raised by HSE06's shift. Tauc's line is fitted where α is 30,000 to 200,000 per cm, and no gap is given where it ends well below the cells' lowest transitions. The index is at 633 nm, from ε∞ in a finite field, with that spectrum's dispersion.", "check_against_measurements": {"summary": "Against measurements on dense films and bulk glasses of oxides and oxynitrides, this method's mean error, and its root-mean-square error in a change, were: density 1% low and 5% (45 cases); Young's modulus 18% low and 21% (29 cases); index 1% high and 3% (34 cases); dielectric constant κ 3% low and 37% (76 cases); Tauc gap 13% low and 23% (31 cases, and 1 with no value). Over amorphous materials of all sorts, they were 1% high and 2% for 50 bond lengths, and 1% high and 13% for 53 coordination numbers. No formation energy or thermal conductivity was compared.", "properties": {"density": {"bar": "met", "least_change_taken_as_resolved": "12%"}, "Young's modulus": {"bar": "missed, with an error in a change of 21% (23% among films), against a bar of 11% and 64% for predicting no change", "least_change_taken_as_resolved": "26%"}, "refractive index": {"bar": "missed, with an error in a change of 4.1% among films, against a bar of 3.5% and 19% for predicting no change", "least_change_taken_as_resolved": "7%"}, "dielectric constant κ": {"bar": "missed, with an error in a change of 37% (45% among films), against a bar of 15% and 90% for predicting no change", "least_change_taken_as_resolved": "57%"}, "Tauc gap": {"bar": "missed, with an error in a change of 23%, against a bar of 9% and 39% for predicting no change", "least_change_taken_as_resolved": "26%"}, "mean bond length": {"bar": "missed, with an error in a change of 2.7% among films, against a bar of 2% and 22% for predicting no change", "least_change_taken_as_resolved": "4%"}, "mean coordination number": {"bar": "missed, with an error in a change of 13% (15% among films), against a bar of 10% and 69% for predicting no change", "least_change_taken_as_resolved": "17%"}}}, "density_g_per_cm3": {"mean": 6.879, "standard_error": 0.122, "cells": 6}, "youngs_modulus_gpa": {"mean": 96.687, "standard_error": 1.641, "cells": 6}, "refractive_index": {"mean": 2.176, "standard_error": 0.02, "cells": 4}, "static_dielectric_constant": {"mean": 24.559, "standard_error": 1.399, "cells": 4}, "tauc_gap_ev": {"mean": 4.397, "standard_error": 0.094, "cells": 4}, "mean_coordination": {"mean": 6.0, "standard_error": 0.087, "cells": 6}, "mean_bond_length_angstrom": {"mean": 2.041, "standard_error": 0.013, "cells": 6}, "formation_energy_ev_per_atom": {"mean": -3.059, "standard_error": 0.007, "cells": 6}, "reuss_lower_bound_on_youngs_modulus_gpa": 87.856, "neighbours": {"La": {"O": {"number": 7.75, "median_distance_angstrom": 2.539}}, "Nb": {"O": {"number": 5.714, "median_distance_angstrom": 1.971}}, "O": {"La": {"number": 0.292, "median_distance_angstrom": 2.539}, "Nb": {"number": 0.566, "median_distance_angstrom": 1.971}, "Ta": {"number": 1.632, "median_distance_angstrom": 1.975}}, "Ta": {"O": {"number": 5.864, "median_distance_angstrom": 1.975}}}, "spectrum": {"note": "Near and below the gap it includes the defect states that so fast a quench leaves.", "photon_energy_ev": [3.4, 3.9, 4.4, 4.9, 5.4, 5.9, 6.4, 6.9, 7.4], "epsilon_2": [0.0, 0.0, 0.089, 0.781, 2.716, 4.612, 5.744, 5.867, 5.433]}, "notes_on_the_results": {"remarks": ["HSE06's highest filled and lowest empty levels at Γ, which may be a defect's, lie 4.25, 4.41, 4.50, 4.17 eV apart in the cells. It puts the six levels on each side of the gap 1.06 eV further apart, on average, than r²SCAN does.", "Tauc's line is fitted to the cells' mean r²SCAN spectrum of independent electrons, raised by that much, where α is 30,000 to 200,000 cm⁻¹. α first reaches 10,000 cm⁻¹ at 4.50 eV and 100,000 cm⁻¹ at 5.05 eV.", "The cells' own indices are 2.207, 2.117, 2.180, 2.200, and those cells' mean density is 7.015 g/cm³."]}, "run_times": ["melt and quench on the learned potential PET-MAD-S 1.6 (with VASP's single points, to correct its pressure), 6 runs (96 to 102 atoms): 7,634 to 10,477 s each on 4 vCPUs (AMD EPYC).", "r²SCAN+rVV10 relaxation in VASP, 6 runs (96 to 102 atoms): 1,153 to 2,559 s each on 16 vCPUs (AMD EPYC, Intel Xeon).", "r²SCAN response to a field in VASP, 4 runs (96 to 102 atoms): 2,369 to 3,581 s each on 16 vCPUs (AMD EPYC, Intel Xeon).", "r²SCAN+rVV10 force constants in VASP, 4 runs (96 to 102 atoms): 687 to 1,229 s each on 16 vCPUs (AMD EPYC, Intel Xeon).", "r²SCAN+rVV10 elastic constants in VASP, 6 runs (96 to 102 atoms): 1,086 to 2,505 s each on 16 vCPUs (AMD EPYC, Intel Xeon).", "HSE06 levels in VASP, 4 runs (96 to 102 atoms): 272 to 457 s each on 16 vCPUs (AMD EPYC, Intel Xeon).", "r²SCAN optical spectrum in VASP, 4 runs (96 to 102 atoms): 619 to 1,453 s each on 16 vCPUs (AMD EPYC, Intel Xeon).", "r²SCAN response to a field in VASP (again, by damped steps, as the Born charges had missed their sum rule) (96 atoms): 3,916 s on 16 vCPUs (Intel Xeon)."]}